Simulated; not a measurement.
{"material": "amorphous SiO₂/largely crystalline HfO₂ with an oxide layer of 75% Y and 25% Ge", "family": "dipole layers between amorphous silica and largely crystalline hafnia", "design": {"dopant": "Y", "codopant": "Ge", "share": 25}, "added_cations_1e14_per_cm2": {"Ge": 1.81, "Y": 5.44}, "method": "Learned potentials made this structure. NEP89 quenched the two films, and PET-MAD relaxed them, and then, with every mass set to 25 u, melted the middle of the stack at 5000 K, held it at 3200 K for 4.5 ps, cooled it to 1400 K in 9 ps and then to 100 K, and relaxed it. r²SCAN at 500 eV (PAW, Γ point, dipole correction) then relaxed it for up to 12 steps, towards 0.12 eV/Å. Atoms tagged 0 stayed where the potentials put them, and those tagged 2 moved as one body. The undoped stacks' and crystalline oxides' values were calculated beforehand in the DFT code, with the same PAW files. A threshold shift is the vacuum step of a blank, which is the same stack with a layer of HfO₂, less this stack's.", "check_against_measurements": "This method missed its check: for six elements, differences between mean shifts were 0.32 V off, where 0.25 was allowed and predicting no change gives 0.44. That supports a large change's direction, and not its size. The other quantities are unchecked. No measured shift was compared for Ge. Measured with Y alone, in other stacks: −0.14 V for 0.1 nm of its oxide, and −0.22 V for 0.7 nm (Zheng et al., IEEE Transactions on Electron Devices, 2022).", "limits": "There is no silicon channel, gate metal or fixed charge, and the layer was put at the interface by hand. The potentials have no explicit long-range electrostatics. PET-MAD's energies favour large dipoles more than r²SCAN's do, so it probably exaggerates differences between layers. The slab's free faces can set its gap. The melt's height is fixed by an assumed volume for each oxide, which the added thickness mostly repeats.", "note": "This is one small glass. Its step scatters from glass to glass by 0.6 to 1.2 V, depending on the layer, so only the mean of many is a prediction. A state's shares are as the DFT code divides it among the atoms, and another division would give other shares.", "zero_of_the_shifts": "The blank only adds HfO₂ to HfO₂, which should shift nothing, yet its vacuum step lies 0.26 ± 0.05 V from that of the stack with no layer, for an unknown cause. So the zero of these shifts is unsure by about that much, and those from the blank were mostly more negative than the measured ones.", "threshold_shift_of_all_cells_V": {"mean": -0.322, "standard_error": 0.075, "cells": 128, "mean_from_the_stack_with_no_layer": -0.057}, "r2SCAN": {"vacuum_step_hafnia_less_silica_eV": -0.851, "slab_gap_eV": 4.496, "highest_filled_state_shares": {"Si": 0.0, "O": 0.95, "Hf": 0.05, "Y": 0.0, "Ge": 0.0}, "lowest_empty_state_shares": {"Si": 0.01, "O": 0.43, "Hf": 0.55, "Y": 0.02, "Ge": 0.01}, "threshold_shift_V": -1.242, "largest_force_left_eV_per_angstrom": 0.063, "dopants": {"Ge": {"effective_coordination_number": 4.43, "oxygen_bond_angstrom": 1.78, "share_of_its_oxygens_on_Si": 0.56, "share_of_its_oxygens_on_Hf": 0.44}, "Y": {"effective_coordination_number": 5.62, "oxygen_bond_angstrom": 2.29, "share_of_its_oxygens_on_Si": 0.38, "share_of_its_oxygens_on_Hf": 0.69}}, "Si_O_Si_bridges": 42, "oxygens_on_one_Si": 12, "O_O_bonds": 0}, "structure_from_the_learned_potentials": {"cell_angstrom": [10.5, 10.5, 29.0], "elements": "Si O Si Si Si O O O O Si O O Si O O O O O Si O O Si O O Si Si O Si O Si O O O O Si O O Si O Si O O O Si Si O Si Si Si O Si O O O Si O O O O O O O O Si O O O O O Si O O O Hf Hf Hf Hf Hf Hf O Hf O Hf O O O O O Hf Hf O O O O Hf O O O Hf O O O O O Hf O O O O Hf Hf Hf Hf O O O O O O O O Hf O Hf O O O Hf O O O O Hf O O O O Hf O Hf O O Hf O O O Y Y Y Ge O O O O Ge Y O O O O Y Y O O O", "tags": "111101100011101111100011001001100010010001111001001111000110010000110111121221211111212122211222211112121211212212112211112112211122112222221222111111111111111111111", "positions_angstrom": [[10.412, 10.456, 13.183], [7.423, 0.35, 11.607], [5.655, 8.77, 11.099], [2.104, 7.034, 9.383], [8.864, 7.868, 6.271], [0.707, 1.272, 12.606], [1.331, 5.598, 9.708], [5.533, 2.681, 6.608], [7.373, 4.471, 5.968], [2.384, 2.802, 8.824], [5.161, 0.94, 16.266], [9.43, 4.488, 10.122], [5.23, 5.858, 11.576], [10.433, 10.126, 8.499], [4.765, 9.976, 10.43], [8.681, 1.361, 9.629], [9.447, 7.689, 10.178], [3.356, 1.727, 9.625], [8.045, 7.554, 9.362], [9.747, 3.645, 5.319], [7.304, 3.575, 8.412], [9.928, 2.061, 5.699], [4.733, 7.416, 11.333], [8.952, 0.509, 13.691], [4.35, 5.27, 8.728], [6.373, 3.944, 7.118], [1.59, 7.805, 10.749], [0.784, 9.171, 7.487], [3.167, 4.187, 8.609], [0.991, 2.817, 12.93], [0.482, 4.016, 11.897], [6.188, 0.344, 5.589], [8.029, 0.079, 7.435], [1.421, 7.861, 8.172], [0.537, 4.342, 10.304], [2.064, 2.247, 7.36], [4.922, 0.519, 7.942], [3.542, 4.083, 13.738], [10.311, 8.581, 6.35], [8.949, 4.845, 6.101], [3.718, 6.763, 8.807], [10.206, 6.775, 12.569], [0.414, 9.767, 14.552], [8.406, 4.678, 8.881], [4.754, 0.86, 9.527], [1.906, 10.106, 6.803], [2.13, 1.106, 6.227], [7.477, 1.692, 10.716], [5.07, 1.144, 6.442], [5.334, 5.141, 7.459], [5.622, 2.099, 15.189], [6.193, 9.026, 12.652], [6.007, 1.763, 9.986], [7.609, 5.978, 9.395], [7.746, 10.481, 5.829], [3.649, 1.097, 5.643], [9.071, 6.394, 5.596], [5.117, 5.066, 10.155], [4.982, 8.228, 15.567], [9.815, 1.931, 7.328], [0.899, 1.515, 5.228], [2.576, 3.004, 12.999], [9.45, 4.824, 7.658], [9.256, 0.728, 8.267], [8.181, 7.773, 7.756], [7.981, 8.925, 5.389], [4.346, 4.991, 12.639], [7.761, 3.024, 11.56], [8.751, 1.072, 5.112], [0.051, 7.881, 11.405], [6.867, 8.411, 10.047], [1.025, 2.984, 9.627], [8.274, 5.572, 14.358], [7.043, 9.144, 23.459], [8.79, 7.578, 18.156], [8.793, 6.56, 22.36], [5.29, 1.308, 22.358], [3.578, 5.482, 19.713], [5.29, 6.558, 22.361], [8.764, 8.895, 19.837], [6.872, 5.198, 19.683], [7.447, 5.935, 17.854], [8.823, 2.067, 18.499], [1.683, 7.386, 15.996], [1.789, 10.439, 23.829], [0.135, 6.493, 18.221], [0.046, 5.152, 21.881], [5.232, 9.323, 19.188], [0.042, 9.147, 23.46], [1.79, 6.558, 22.365], [0.038, 10.401, 21.876], [10.362, 8.995, 17.832], [5.034, 4.309, 18.944], [3.539, 10.396, 21.874], [0.042, 3.895, 23.462], [7.042, 2.422, 22.07], [1.789, 2.745, 23.885], [5.344, 6.435, 20.281], [7.488, 4.872, 16.101], [0.093, 0.95, 18.325], [2.108, 4.069, 19.489], [8.793, 7.996, 23.887], [7.312, 9.56, 14.87], [5.29, 10.437, 23.83], [7.04, 10.06, 19.719], [0.042, 7.677, 22.07], [10.22, 3.456, 18.985], [7.202, 8.839, 17.733], [8.789, 10.438, 23.834], [3.489, 10.34, 19.638], [8.792, 1.309, 22.36], [3.542, 9.145, 23.458], [0.024, 10.073, 19.769], [1.791, 7.998, 23.888], [1.713, 1.083, 20.281], [1.799, 9.097, 19.711], [7.043, 10.395, 21.874], [3.54, 7.671, 22.072], [5.358, 1.088, 20.242], [3.426, 1.463, 18.415], [3.246, 6.498, 18.033], [1.618, 2.35, 18.596], [0.041, 2.429, 22.067], [5.308, 9.5, 16.994], [0.052, 3.308, 14.17], [7.042, 7.671, 22.071], [8.788, 5.187, 23.831], [1.732, 7.941, 17.918], [8.8, 0.988, 20.23], [9.194, 1.891, 16.399], [5.291, 2.745, 23.884], [3.538, 5.144, 21.878], [0.226, 5.235, 19.75], [8.77, 6.116, 20.106], [7.039, 5.145, 21.876], [3.54, 2.422, 22.07], [5.289, 5.186, 23.834], [3.54, 3.893, 23.461], [8.793, 2.746, 23.887], [1.788, 1.31, 22.356], [2.665, 5.103, 14.616], [5.292, 7.996, 23.885], [7.042, 3.893, 23.459], [1.791, 5.188, 23.841], [1.792, 6.453, 20.296], [3.328, 9.313, 17.64], [6.762, 7.459, 14.306], [10.483, 6.46, 14.97], [9.263, 9.989, 15.919], [7.21, 0.045, 13.336], [7.193, 0.831, 18.167], [6.702, 6.044, 12.237], [1.438, 2.823, 16.64], [4.492, 3.147, 14.678], [10.4, 3.093, 15.922], [3.748, 6.437, 15.916], [7.432, 3.394, 19.052], [6.292, 1.455, 13.882], [8.959, 7.607, 16.021], [5.868, 5.785, 15.468], [5.486, 2.292, 18.337], [8.532, 4.849, 12.308], [10.366, 9.386, 11.969], [9.645, 4.633, 16.288], [6.572, 3.064, 16.162]]}, "structure_after_r2SCAN": {"cell_angstrom": [10.5, 10.5, 29.0], "elements": "Si O Si Si Si O O O O Si O O Si O O O O O Si O O Si O O Si Si O Si O Si O O O O Si O O Si O Si O O O Si Si O Si Si Si O Si O O O Si O O O O O O O O Si O O O O O Si O O O Hf Hf Hf Hf Hf Hf O Hf O Hf O O O O O Hf Hf O O O O Hf O O O Hf O O O O O Hf O O O O Hf Hf Hf Hf O O O O O O O O Hf O Hf O O O Hf O O O O Hf O O O O Hf O Hf O O Hf O O O Y Y Y Ge O O O O Ge Y O O O O Y Y O O O", "tags": "111101100011101111100011001001100010010001111001001111000110010000110111121221211111212122211222211112121211212212112211112112211122112222221222111111111111111111111", "positions_angstrom": [[10.448, 10.564, 13.044], [7.362, 0.393, 11.533], [5.716, 8.815, 11.092], [2.129, 7.043, 9.357], [8.864, 7.868, 6.271], [0.588, 1.384, 12.304], [1.317, 5.628, 9.603], [5.533, 2.681, 6.608], [7.373, 4.471, 5.968], [2.384, 2.802, 8.824], [5.213, 1.071, 16.079], [9.442, 4.478, 10.089], [5.251, 5.919, 11.564], [10.433, 10.126, 8.499], [4.807, 10.013, 10.437], [8.68, 1.389, 9.607], [9.495, 7.707, 10.134], [3.346, 1.727, 9.628], [8.074, 7.561, 9.358], [9.747, 3.645, 5.319], [7.304, 3.575, 8.412], [9.928, 2.061, 5.699], [4.776, 7.476, 11.308], [8.917, 0.394, 13.567], [4.35, 5.27, 8.728], [6.373, 3.944, 7.118], [1.648, 7.801, 10.732], [0.784, 9.171, 7.487], [3.167, 4.187, 8.609], [1.012, 2.862, 12.754], [0.585, 4.152, 11.817], [6.188, 0.344, 5.589], [8.029, 0.079, 7.435], [1.421, 7.861, 8.172], [0.548, 4.382, 10.222], [2.064, 2.247, 7.36], [4.922, 0.519, 7.942], [3.465, 4.122, 13.623], [10.311, 8.581, 6.35], [8.949, 4.845, 6.101], [3.718, 6.763, 8.807], [10.25, 6.807, 12.499], [0.568, 10.148, 14.454], [8.401, 4.68, 8.876], [4.757, 0.885, 9.522], [1.906, 10.106, 6.803], [2.13, 1.106, 6.227], [7.456, 1.739, 10.664], [5.07, 1.144, 6.442], [5.334, 5.141, 7.459], [5.626, 2.218, 15.0], [6.291, 9.034, 12.645], [5.988, 1.836, 9.933], [7.629, 5.987, 9.415], [7.746, 10.481, 5.829], [3.649, 1.097, 5.643], [9.071, 6.394, 5.596], [5.122, 5.096, 10.156], [5.154, 8.208, 15.409], [9.815, 1.931, 7.328], [0.899, 1.515, 5.228], [2.61, 2.97, 12.857], [9.45, 4.824, 7.658], [9.256, 0.728, 8.267], [8.181, 7.773, 7.756], [7.981, 8.925, 5.389], [4.294, 5.109, 12.612], [7.759, 3.068, 11.498], [8.751, 1.072, 5.112], [0.104, 7.908, 11.352], [6.913, 8.438, 10.035], [1.013, 2.994, 9.596], [8.43, 5.568, 14.266], [7.294, 9.224, 23.176], [9.06, 7.684, 17.927], [9.044, 6.64, 22.077], [5.542, 1.388, 22.074], [3.817, 5.639, 19.409], [5.542, 6.637, 22.078], [9.025, 8.99, 19.583], [7.109, 5.332, 19.414], [7.695, 6.092, 17.612], [9.054, 2.186, 18.284], [1.928, 7.543, 15.649], [2.041, 10.519, 23.545], [0.402, 6.629, 17.915], [0.297, 5.231, 21.598], [5.468, 9.436, 18.838], [0.294, 9.227, 23.177], [2.042, 6.638, 22.081], [0.29, 10.48, 21.593], [10.586, 9.123, 17.541], [5.274, 4.449, 18.651], [3.791, 10.476, 21.59], [0.293, 3.974, 23.179], [7.294, 2.501, 21.787], [2.041, 2.825, 23.602], [5.59, 6.563, 19.995], [7.67, 4.86, 15.987], [0.304, 1.057, 18.042], [2.356, 4.228, 19.132], [9.044, 8.076, 23.604], [7.182, 9.803, 14.953], [5.542, 10.517, 23.547], [7.275, 10.156, 19.428], [0.294, 7.757, 21.786], [10.462, 3.547, 18.794], [7.49, 8.952, 17.501], [9.041, 10.517, 23.551], [3.726, 10.444, 19.323], [9.044, 1.389, 22.076], [3.793, 9.224, 23.175], [0.274, 10.174, 19.496], [2.043, 8.078, 23.605], [1.924, 1.171, 19.999], [2.038, 9.194, 19.414], [7.295, 10.474, 21.591], [3.792, 7.75, 21.789], [5.629, 1.156, 19.956], [3.655, 1.631, 18.214], [3.456, 6.668, 17.73], [1.838, 2.464, 18.353], [0.292, 2.508, 21.784], [5.607, 9.614, 16.661], [0.085, 3.31, 14.001], [7.294, 7.751, 21.788], [9.04, 5.266, 23.548], [1.992, 8.167, 17.532], [9.024, 1.078, 19.966], [9.321, 2.057, 16.195], [5.543, 2.825, 23.601], [3.789, 5.224, 21.595], [0.492, 5.368, 19.454], [9.028, 6.235, 19.823], [7.29, 5.225, 21.593], [3.792, 2.502, 21.787], [5.541, 5.266, 23.551], [3.792, 3.973, 23.178], [9.044, 2.825, 23.604], [2.04, 1.39, 22.073], [2.519, 5.115, 14.466], [5.543, 8.076, 23.601], [7.293, 3.972, 23.176], [2.043, 5.268, 23.558], [2.043, 6.552, 20.035], [3.535, 9.523, 17.345], [7.036, 7.523, 14.324], [10.706, 6.466, 14.805], [9.35, 10.15, 15.798], [7.146, 0.11, 13.275], [7.44, 0.938, 17.878], [6.72, 6.072, 12.225], [1.648, 2.9, 16.394], [4.475, 3.3, 14.601], [10.59, 3.193, 15.749], [3.911, 6.432, 15.628], [7.66, 3.564, 18.661], [6.206, 1.563, 13.654], [9.13, 7.777, 15.688], [6.079, 5.816, 15.364], [5.708, 2.402, 18.078], [8.552, 4.887, 12.24], [10.44, 9.407, 11.914], [9.872, 4.737, 16.155], [6.663, 3.12, 15.913]]}, "run_times": ["melt and quench of 2 cells with the learned potential PET-MAD, 64 runs (165 atoms): 2,286 to 6,324 s each on 4 vCPUs (AMD EPYC, Intel Xeon).", "r²SCAN relaxation, 128 runs (165 atoms): 93 to 1,275 s each on 16 vCPUs (AMD EPYC, Intel Xeon).", "HSE06 single point, 4 runs (165 atoms): 415 to 929 s each on 16 vCPUs (AMD EPYC, Intel Xeon)."]}